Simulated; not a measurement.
{"formula": "Tl2ThTe3", "space_group": "C2/m", "property": "effective masses", "method": {"name": "r²SCAN+rVV10 without spin–orbit coupling or phonons, as the bare bands' conductivity masses, averaged over each edge's carriers at 300 K", "program": "The DFT code and BoltzTraP2 26.3.1", "known_error": "We have no test on the bands of thorium, whose masses depend strongly on the functional."}, "notes": ["A carrier's mass is the harmonic mean over directions.", "The distance to the next band is the least at one k-point, among the states within 0.1 eV of the edge.", "In reality an actinide's 5f bands are much changed by spin–orbit coupling and by correlation, which are left out, so the figures for any edge that is made of them are only a rough guide.", "Coordinates of k are in the reciprocal axes of the conventional cell.", "The remaining notes are on the crystal's structure and ground state.", "The gap in r²SCAN+rVV10 is typically 20 to 30% too narrow, by our tests.", "With spin–orbit coupling a gap in r²SCAN+rVV10 is usually too narrow, so it needn't be nearer the real one than the gap without."], "caution": "Some of these results are doubtful; see the notes after them.", "values": {"electron_mass_mₑ": 1.9, "electron_masses_by_direction_mₑ": {"along [10−1]": 1.3, "at 2° from [101]": 2.0, "along b": 2.9}, "electron_density_of_states_mass_mₑ": 4.4, "effective_density_of_conduction_states_at_300_K_per_cm3": 2.3e+20, "conduction_bottom_at": "near k = (0.44, 0.67, −0.4)", "distance_to_the_next_conduction_band_eV": 0.0, "hole_mass_mₑ": 0.39, "hole_masses_by_direction_mₑ": {"at 11° from [101]": 0.31, "along b": 0.41, "at 13° from [10−1]": 0.49}, "hole_density_of_states_mass_mₑ": 0.38, "effective_density_of_valence_states_at_300_K_per_cm3": 5.8e+18, "valence_top_at": "zone-boundary point k = (0, 0, 0.5)", "distance_to_the_next_valence_band_eV": 0.42}, "structure": {"cell": {"a": 8.065, "b": 13.786, "c": 8.372, "beta": 108.04}, "sites": [["Tl", "2a", 0, 0, 0], ["Tl", "2d", 0, 0.5, 0.5], ["Tl", "4g", 0, 0.3443, 0], ["Th", "4h", 0, 0.1687, 0.5], ["Te", "4i", 0.2139, 0, 0.7172], ["Te", "8j", 0.2422, 0.18, 0.269]], "relaxed_in": "r²SCAN+rVV10", "starting_structure": "a calculated one from the Alexandria database"}, "ground_state": {"method": "r²SCAN+rVV10", "program": "dft", "energy_above_hull_meV_per_atom": 0, "magnetic_order": "none"}, "notes_on_the_results": {"notes": ["HSE06 puts the conduction bottom near k = (0.67, 0, −0.33), so the electrons' masses may differ from these."]}, "run_times": {"this_property": ["r²SCAN+rVV10 single point with band energies, 6 runs (12 atoms, 3×3×3 k-mesh): from 8 s (bands at 46 k-points) to 49 s (bands at 320 k-points) on 16 vCPUs (Intel Xeon), summing to 2.8 min.", "r²SCAN+rVV10 single point with band energies (12 atoms, 3×3×3 k-mesh, bands at 1 k-point): 9 s on 4 vCPUs (Intel Xeon).", "BoltzTraP2, band interpolation and Boltzmann transport (12 atoms, 7 bands, 662 irreducible k-points): 28 s on 4 vCPUs (AMD EPYC).", "Together these used 46 vCPU-minutes."]}}